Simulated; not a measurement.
{"formula": "PuPd", "space_group": "Pnma", "property": "plasma frequency and Fermi velocity", "method": {"name": "r²SCAN", "program": "The DFT code and BoltzTraP2 26.3.1", "known_error": "In our tests on 28 metals, its plasma frequencies missed the measured ones by 13% in the median and were mostly too high, most of all in the magnets Fe and FeSn, at 1.7 and 2.6 times the measured."}, "notes": ["BoltzTraP2 interpolated the bands from 480 irreducible k-points. The sums over the Fermi surface are at 300 K, without spin–orbit coupling. The plasma frequency is Drude's, unscreened. All electrons are taken to have one mean free path λ, which isn't calculated. Correlations that make electrons heavier are left out.", "In reality an actinide's 5f bands are much changed by spin–orbit coupling and by correlation, which are left out, so these figures are only a rough guide wherever those bands reach the Fermi level.", "These are the figures of the magnetic order that is given, and can change much with that order.", "The remaining notes are on the crystal's structure and ground state.", "A real form can lie above another if it is made at high pressure or temperature. DFT can also misrank two forms, as r²SCAN puts rutile above anatase, and hcp Co above bcc.", "A partly filled 5f shell has several states in r²SCAN, and a calculation can end in one that is up to 0.1 eV per atom above the lowest, with another gap and another ranking of the magnetic orders. In our tests, r²SCAN's volumes for metals with moments on plutonium ran from 6% too small to 10% too large.", "The ground state's moments on plutonium are the spins alone, without the orbital moments that spin–orbit coupling brings. The real moments on plutonium, and their order, may be quite different, and in many such metals they vanish.", "DFT can miss strong correlation in the 5f bands of plutonium, so the real states at the Fermi level may be quite different.", "r²SCAN can give a metal moments that are too large, or that the real one lacks, and can choose the wrong order."], "caution": "The crystal's structure or ground state is in some doubt; see the notes after the results.", "structure": {"cell": {"a": 7.253, "b": 4.487, "c": 5.749}, "sites": [["Pu", "4c", 0.1797, 0.25, 0.1447], ["Pd", "4c", 0.044, 0.25, 0.6486]], "relaxed_in": "r²SCAN", "starting_structure": "a measured one from the Crystallography Open Database"}, "values": {"plasma_frequency_eV": 3.07, "rms_fermi_velocity_1e5_m_per_s": 2.73, "resistivity_times_mean_free_path_1e-16_ohm_m2": 17.8, "spin_polarisation_of_current_percent": -50}, "ground_state": {"method": "r²SCAN", "program": "dft", "energy_above_hull_meV_per_atom": 12, "magnetic_order": "ferromagnetic", "kind_of_order_is_decided_in_this_method": false}, "notes_on_the_results": {"notes": ["The resistivity times λ is 16.5 × 10⁻¹⁶ Ω m² along a, 18.4 along b and 18.7 along c, with a harmonic mean of 17.8.", "The mean plasma frequency is 1.53 eV for the majority spin and 2.66 eV for the minority spin, which add in squares. In these sums the two spins have 0.85 and 0.28 states per eV and atom, with root-mean-square velocities of 1.57 and 4.74 × 10⁵ m/s. With one relaxation time, the current's spin polarisation is 50%, in favour of the minority spin.", "The remaining notes are on the crystal's structure and ground state.", "The crystal lies 12 meV per atom above another structure of this formula, one built by analogy with a form of SmPd, in space group Cmcm.", "The magnetic order is undecided, since the lowest states are too close to rank with confidence."]}, "run_times": {"this_property": ["r²SCAN single point with band energies, 6 runs (8 atoms, 576 k-points, spin-polarised): from 6.2 min (bands at 240 k-points) to 8.6 min (bands at 320 k-points) on 16 vCPUs (AMD EPYC), summing to 45 min.", "BoltzTraP2, band interpolation and Boltzmann transport, 3 runs (8 atoms, 20 bands): from 7 s (81 irreducible k-points) to 9 s (480 irreducible k-points) on 4 vCPUs (Intel Xeon), summing to 23 s.", "Together these used 12 vCPU-hours."]}}